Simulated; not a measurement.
{"material": "amorphous SiO₂/largely crystalline HfO₂ with an oxide layer of 50% Mg and 50% Sc, at 10.9×10¹⁴ cations/cm²", "family": "thinner and thicker dipole layers between amorphous silica and largely crystalline hafnia", "design": {"dopant": "Sc", "codopant": "Mg", "share": 50, "cations": 12}, "added_cations_1e14_per_cm2": {"Mg": 5.44, "Sc": 5.44}, "method": "Learned potentials made this structure. NEP89 quenched the two films, and PET-MAD relaxed them, and then, with every mass set to 25 u, melted the middle of the stack at 5000 K, held it at 3200 K for 4.5 ps, cooled it to 1400 K in 9 ps and then to 100 K, and relaxed it. r²SCAN at 500 eV (PAW, Γ point, dipole correction) then relaxed it for up to 12 steps, towards 0.12 eV/Å. Atoms tagged 0 stayed where the potentials put them, and those tagged 2 moved as one body. The undoped stacks' and crystalline oxides' values were calculated beforehand in the DFT code, with the same PAW files. A threshold shift is the vacuum step of a blank, which is the same stack with a layer of HfO₂, less this stack's. The blank's layer has as many cations as this one. What HSE06 adds to the blank is taken from a blank with eight. No cell was tested for whether bonds still join the silica to the hafnia.", "check_against_measurements": "At this dose the method failed its check. With La, Al and Y, mean shifts from the blank were 0.37 V off, where predicting no shift gives 0.29, though the three came out in the measured order. From the stack with no layer, which wasn't the check's zero, they were 0.20 V off. The measured values were interpolated or scaled from other doses, and the other elements and quantities are unchecked at this one. Measured with Mg alone, in other stacks: −0.2 V (Ritzenthaler et al., ICICDT 2015) and −0.5 V (Sato et al., VLSI Symposium 2008), both at unknown doses. Measured with Sc alone, in other stacks: −0.05 V for a whole film of its oxide, with fixed charge taken out (Adachi et al., ECS Transactions 11(4), 157, 2007).", "limits": "There is no silicon channel, gate metal or fixed charge, and the layer was put at the interface by hand. The potentials have no explicit long-range electrostatics. PET-MAD's energies favour large dipoles more than r²SCAN's do, so it probably exaggerates differences between layers. The slab's free faces can set its gap. The melt's height is fixed by an assumed volume for each oxide, which the added thickness mostly repeats.", "note": "This is one small glass. Its step scatters from glass to glass by 0.6 to 1.2 V, depending on the layer, so only the mean of many is a prediction. A state's shares are as the DFT code divides it among the atoms, and another division would give other shares.", "zero_of_the_shifts": "The blank only adds HfO₂ to HfO₂, which should shift nothing, yet its vacuum step lies 0.41 ± 0.05 V from that of the stack with no layer, for an unknown cause. So the zero of these shifts is unsure by about that much, and those from the blank were mostly more negative than the measured ones.", "threshold_shift_of_all_cells_V": {"mean": -0.558, "standard_error": 0.078, "cells": 127, "mean_from_the_stack_with_no_layer": -0.146}, "r2SCAN": {"vacuum_step_hafnia_less_silica_eV": -0.617, "slab_gap_eV": 3.984, "highest_filled_state_shares": {"Si": 0.02, "O": 0.95, "Hf": 0.01, "Mg": 0.01, "Sc": 0.0}, "lowest_empty_state_shares": {"Si": 0.03, "O": 0.37, "Hf": 0.05, "Mg": 0.02, "Sc": 0.53}, "threshold_shift_V": -0.906, "largest_force_left_eV_per_angstrom": 0.684, "dopants": {"Mg": {"effective_coordination_number": 4.49, "oxygen_bond_angstrom": 2.024, "share_of_its_oxygens_on_Si": 0.38, "share_of_its_oxygens_on_Hf": 0.62}, "Sc": {"effective_coordination_number": 4.48, "oxygen_bond_angstrom": 2.049, "share_of_its_oxygens_on_Si": 0.32, "share_of_its_oxygens_on_Hf": 0.68}}, "Si_O_Si_bridges": 42, "oxygens_on_one_Si": 12, "O_O_bonds": 0}, "structure_from_the_learned_potentials": {"cell_angstrom": [10.5, 10.5, 29.0], "elements": "Si O O O O O O O O O Si Si O Si O O O O O Si O O Si Si Si O O Si O O O O O Si Si Si Si O O O Si O Si O O Si O Si O O O O O O O Si Si O O Si O Si Si O O Si O O O O O Si Hf Hf O Hf Hf O O O Hf O Hf O O O O O O O O O O O Hf Hf O O O O O O O O O O O Hf O O O Hf O Hf Hf O Hf O O Hf O Hf Hf O O Hf O O Hf O O Hf Hf O Hf O O O Hf O Hf O O Hf Mg O O Mg O O O O O O Sc O O Mg Sc Mg O Sc Mg O O O O Sc Sc Sc Mg", "tags": "010010000000111110100001100110100011110101010110101010110010011000011110111212122212222222211122112221121221121212111212122211122111212111121221111111111111111111111111111", "positions_angstrom": [[1.001, 0.464, 6.11], [0.363, 9.269, 10.164], [0.733, 9.462, 5.484], [10.414, 1.648, 5.769], [2.378, 8.095, 11.366], [9.079, 9.995, 8.447], [3.467, 5.588, 7.322], [7.79, 6.24, 5.122], [2.524, 7.428, 5.497], [0.857, 7.606, 7.435], [3.625, 1.691, 6.574], [9.263, 5.832, 5.705], [4.99, 3.836, 11.26], [4.141, 0.298, 11.675], [8.567, 0.077, 14.039], [6.193, 9.822, 15.012], [7.935, 6.723, 10.987], [1.061, 4.887, 7.672], [0.777, 9.665, 12.84], [0.24, 6.236, 8.065], [2.949, 3.075, 7.06], [9.174, 3.035, 7.802], [0.988, 7.881, 5.833], [9.097, 5.727, 10.442], [3.382, 4.192, 11.007], [4.939, 6.402, 5.174], [7.831, 2.153, 5.744], [1.323, 1.792, 11.398], [10.354, 6.396, 9.623], [4.55, 7.909, 7.254], [4.852, 2.064, 9.56], [6.599, 3.22, 7.802], [0.977, 0.293, 7.716], [2.572, 4.368, 7.935], [7.804, 9.965, 15.355], [0.098, 10.487, 9.102], [10.264, 5.945, 12.985], [7.373, 9.114, 10.324], [10.41, 6.859, 5.112], [5.701, 7.822, 12.078], [3.802, 6.824, 6.289], [7.316, 2.63, 10.188], [9.294, 2.764, 6.178], [8.288, 4.788, 9.428], [5.089, 1.95, 5.906], [6.71, 7.729, 10.832], [3.077, 4.401, 9.436], [7.906, 3.385, 8.779], [2.164, 3.208, 11.405], [3.947, 0.714, 7.807], [2.625, 0.793, 11.453], [9.305, 6.053, 7.329], [0.442, 1.329, 10.037], [6.349, 5.993, 7.284], [0.216, 3.185, 15.637], [5.79, 2.516, 10.786], [7.565, 9.588, 8.778], [6.233, 4.165, 5.347], [10.286, 7.525, 12.296], [6.339, 5.727, 5.677], [6.504, 0.295, 8.552], [4.967, 0.566, 9.004], [0.924, 8.619, 11.58], [2.498, 0.951, 5.662], [7.126, 8.416, 7.759], [6.422, 2.822, 6.215], [9.533, 4.225, 5.452], [9.76, 5.018, 11.717], [5.632, 7.216, 9.622], [3.355, 5.553, 11.832], [4.546, 10.055, 10.236], [5.906, 7.376, 7.989], [3.514, 0.442, 18.446], [8.866, 4.542, 15.552], [1.717, 1.546, 17.861], [8.843, 7.127, 23.459], [5.204, 8.414, 19.774], [1.84, 8.381, 21.875], [3.637, 4.39, 20.291], [1.843, 0.406, 22.069], [3.592, 9.793, 22.358], [5.342, 8.381, 21.877], [7.144, 5.406, 18.331], [0.095, 5.977, 23.882], [3.592, 3.17, 23.83], [8.842, 5.654, 22.073], [0.092, 8.417, 23.831], [5.341, 3.13, 21.873], [7.088, 3.169, 23.829], [7.092, 8.419, 23.834], [3.594, 0.73, 23.883], [0.146, 9.533, 20.25], [0.186, 6.891, 20.105], [9.732, 9.004, 17.95], [3.593, 4.542, 22.358], [0.092, 9.792, 22.361], [1.382, 7.055, 17.953], [3.443, 9.685, 20.231], [0.093, 3.169, 23.828], [7.091, 0.73, 23.888], [1.843, 3.132, 21.873], [5.23, 9.809, 18.318], [8.822, 4.087, 18.078], [3.593, 5.979, 23.886], [8.805, 6.686, 18.442], [8.842, 8.381, 21.877], [5.344, 0.406, 22.069], [0.059, 0.3, 17.61], [6.245, 6.954, 19.064], [5.341, 5.656, 22.07], [3.527, 7.213, 19.74], [7.092, 9.792, 22.363], [1.898, 4.282, 18.068], [1.844, 7.126, 23.457], [5.253, 3.152, 19.752], [10.266, 5.664, 16.559], [8.708, 2.895, 19.728], [8.841, 0.405, 22.074], [3.696, 1.896, 19.74], [5.343, 1.877, 23.457], [6.86, 1.924, 19.41], [8.842, 1.877, 23.458], [5.342, 7.127, 23.459], [7.091, 5.98, 23.883], [9.491, 1.325, 18.886], [2.049, 2.984, 16.289], [7.046, 5.319, 16.262], [0.093, 0.73, 23.884], [1.844, 1.879, 23.456], [7.107, 4.372, 20.179], [7.266, 9.367, 20.083], [1.78, 8.215, 19.758], [7.091, 4.543, 22.358], [4.401, 1.547, 16.998], [0.093, 4.542, 22.358], [8.281, 3.007, 14.542], [8.032, 0.248, 16.747], [5.269, 4.405, 18.114], [9.084, 8.258, 19.769], [1.845, 5.657, 22.066], [0.14, 5.415, 18.557], [3.588, 8.42, 23.828], [8.842, 3.131, 21.874], [2.611, 7.952, 16.564], [3.53, 5.532, 18.712], [8.508, 8.457, 15.33], [4.26, 6.769, 14.545], [9.658, 8.906, 13.72], [1.021, 8.261, 15.368], [2.719, 1.503, 14.896], [0.275, 0.399, 15.622], [3.38, 4.243, 15.363], [0.037, 4.017, 20.123], [2.07, 9.458, 17.962], [4.91, 5.36, 16.003], [0.383, 1.827, 12.682], [1.116, 5.556, 13.643], [7.07, 0.212, 18.48], [1.816, 10.232, 14.467], [2.947, 5.468, 13.757], [5.405, 1.371, 11.922], [5.049, 8.471, 13.973], [2.025, 3.144, 19.83], [9.082, 5.92, 14.107], [3.972, 6.618, 17.125], [3.535, 9.469, 15.528], [4.074, 9.978, 13.067], [4.55, 0.753, 15.282], [9.759, 1.776, 14.293], [9.902, 7.593, 16.499], [3.972, 7.215, 11.065]]}, "structure_after_r2SCAN": {"cell_angstrom": [10.5, 10.5, 29.0], "elements": "Si O O O O O O O O O Si Si O Si O O O O O Si O O Si Si Si O O Si O O O O O Si Si Si Si O O O Si O Si O O Si O Si O O O O O O O Si Si O O Si O Si Si O O Si O O O O O Si Hf Hf O Hf Hf O O O Hf O Hf O O O O O O O O O O O Hf Hf O O O O O O O O O O O Hf O O O Hf O Hf Hf O Hf O O Hf O Hf Hf O O Hf O O Hf O O Hf Hf O Hf O O O Hf O Hf O O Hf Mg O O Mg O O O O O O Sc O O Mg Sc Mg O Sc Mg O O O O Sc Sc Sc Mg", "tags": "010010000000111110100001100110100011110101010110101010110010011000011110111212122212222222211122112221121221121212111212122211122111212111121221111111111111111111111111111", "positions_angstrom": [[1.001, 0.464, 6.11], [0.362, 9.202, 10.064], [0.733, 9.462, 5.484], [10.414, 1.648, 5.769], [2.466, 7.929, 10.832], [9.079, 9.995, 8.447], [3.467, 5.588, 7.322], [7.79, 6.24, 5.122], [2.524, 7.428, 5.497], [0.857, 7.606, 7.435], [3.625, 1.691, 6.574], [9.263, 5.832, 5.705], [4.993, 3.727, 11.303], [4.216, 0.232, 11.526], [8.989, 0.064, 13.767], [6.408, 9.921, 14.437], [8.009, 6.739, 11.007], [1.061, 4.887, 7.672], [1.141, 9.474, 12.628], [0.24, 6.236, 8.065], [2.949, 3.075, 7.06], [9.174, 3.035, 7.802], [0.988, 7.881, 5.833], [9.105, 5.691, 10.44], [3.395, 4.126, 11.003], [4.939, 6.402, 5.174], [7.831, 2.153, 5.744], [1.434, 1.698, 11.374], [10.363, 6.348, 9.62], [4.55, 7.909, 7.254], [4.886, 2.029, 9.552], [6.599, 3.22, 7.802], [0.977, 0.293, 7.716], [2.572, 4.368, 7.935], [7.981, 10.044, 14.958], [0.096, 10.466, 9.096], [10.411, 5.869, 12.884], [7.385, 9.112, 10.32], [10.41, 6.859, 5.112], [5.733, 7.737, 12.037], [3.802, 6.824, 6.289], [7.355, 2.601, 10.177], [9.294, 2.764, 6.178], [8.249, 4.801, 9.42], [5.089, 1.95, 5.906], [6.769, 7.707, 10.816], [3.126, 4.357, 9.423], [7.906, 3.385, 8.779], [2.13, 3.182, 11.367], [3.947, 0.714, 7.807], [2.772, 0.803, 11.155], [9.305, 6.053, 7.329], [0.415, 1.276, 10.102], [6.349, 5.993, 7.284], [0.643, 3.174, 15.594], [5.834, 2.457, 10.776], [7.565, 9.588, 8.778], [6.233, 4.165, 5.347], [10.537, 7.393, 12.143], [6.339, 5.727, 5.677], [6.504, 0.295, 8.552], [4.982, 0.545, 8.969], [1.102, 8.475, 11.347], [2.498, 0.951, 5.662], [7.126, 8.416, 7.759], [6.422, 2.822, 6.215], [9.533, 4.225, 5.452], [9.724, 4.937, 11.704], [5.705, 7.158, 9.61], [3.432, 5.495, 11.814], [4.636, 9.958, 10.136], [5.906, 7.376, 7.989], [3.979, 0.506, 18.215], [9.371, 4.541, 15.483], [2.16, 1.665, 17.911], [9.346, 7.244, 23.128], [5.746, 8.557, 19.445], [2.342, 8.499, 21.544], [4.108, 4.488, 19.966], [2.345, 0.524, 21.738], [4.094, 9.911, 22.027], [5.844, 8.499, 21.546], [7.619, 5.516, 18.06], [0.598, 6.095, 23.551], [4.094, 3.288, 23.498], [9.345, 5.772, 21.742], [0.595, 8.534, 23.5], [5.843, 3.248, 21.542], [7.591, 3.287, 23.498], [7.594, 8.537, 23.503], [4.096, 0.848, 23.552], [0.649, 9.663, 19.797], [0.658, 7.029, 19.79], [9.916, 9.118, 17.585], [4.095, 4.66, 22.027], [0.595, 9.909, 22.03], [2.133, 6.986, 17.794], [3.944, 9.783, 19.925], [0.595, 3.286, 23.496], [7.594, 0.847, 23.557], [2.345, 3.249, 21.542], [5.72, 9.969, 17.978], [9.243, 4.149, 17.71], [4.095, 6.097, 23.554], [9.328, 6.724, 18.138], [9.344, 8.499, 21.546], [5.847, 0.523, 21.738], [0.686, 0.236, 17.636], [6.906, 7.13, 18.86], [5.844, 5.774, 21.739], [4.117, 7.311, 19.559], [7.594, 9.91, 22.032], [2.42, 4.336, 17.787], [2.346, 7.244, 23.126], [5.729, 3.266, 19.457], [10.822, 5.788, 16.312], [9.176, 2.984, 19.385], [9.344, 0.523, 21.743], [4.271, 1.942, 19.508], [5.845, 1.995, 23.126], [7.318, 2.059, 19.081], [9.344, 1.995, 23.127], [5.844, 7.245, 23.128], [7.593, 6.098, 23.552], [9.822, 1.347, 18.536], [2.535, 2.954, 16.166], [7.479, 5.432, 16.03], [0.595, 0.847, 23.552], [2.346, 1.996, 23.125], [7.6, 4.477, 19.864], [7.752, 9.54, 19.797], [2.346, 8.258, 19.47], [7.593, 4.66, 22.027], [4.56, 1.788, 16.708], [0.596, 4.66, 22.026], [8.714, 3.112, 14.375], [8.015, 0.488, 16.234], [5.707, 4.563, 17.812], [9.525, 8.342, 19.432], [2.347, 5.774, 21.735], [0.699, 5.53, 18.269], [4.091, 8.538, 23.497], [9.344, 3.249, 21.543], [2.967, 7.882, 16.109], [3.96, 5.704, 18.439], [8.599, 8.519, 15.08], [3.933, 7.02, 14.455], [10.021, 8.827, 13.595], [1.182, 8.267, 15.185], [3.151, 1.617, 14.538], [0.778, 0.451, 15.642], [3.768, 4.32, 15.241], [0.503, 4.102, 19.781], [2.525, 9.496, 17.723], [5.334, 5.382, 15.898], [0.832, 1.503, 12.847], [1.206, 5.214, 13.462], [7.619, 0.364, 18.14], [2.091, 10.44, 14.137], [3.019, 5.411, 13.723], [5.499, 1.252, 11.866], [5.083, 8.542, 13.82], [2.528, 3.16, 19.502], [9.36, 6.105, 14.108], [4.612, 6.86, 16.904], [3.824, 9.596, 15.357], [4.0, 9.873, 12.855], [4.892, 0.858, 15.062], [10.061, 1.734, 14.391], [9.99, 7.625, 16.191], [4.077, 7.084, 10.968]]}, "run_times": ["melt and quench of 2 cells with the learned potential PET-MAD, 64 runs (171 atoms): 2,186 to 6,576 s each on 4 vCPUs (AMD EPYC, Intel Xeon).", "r²SCAN relaxation, 127 runs (171 atoms): 106 to 808 s each on 16 vCPUs (AMD EPYC, Intel Xeon).", "HSE06 single point, 4 runs (171 atoms): 643 to 748 s each on 16 vCPUs (AMD EPYC)."]}